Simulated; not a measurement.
{"material": "amorphous Ge₃₇Te₆₃", "family": "infrared chalcogenide glasses", "design": {"base": "Ge", "second": "Te", "second_percent": 63, "third": null, "third_percent": 0, "fourth": null, "fourth_percent": 0}, "nominal_atomic_percent": {"Ge": 37.0, "Te": 63.0}, "method": "One cell of this glass, which learned potentials quenched from the melt and DFT then relaxed. One cell's values scatter about the glass's. The melts were cooled under a load, which was chosen to bring six trial glasses near their measured densities. So fast a quench leaves more disorder than a real glass has, and the composition may really crystallise or unmix. VASP then calculated the cells in r²SCAN+rVV10 at one k-point, without spin. A cell counts as relaxed if no force is over 0.15 eV/Å. A learned potential proposes how the ions follow a strain or a field, and directions in which it slides are pinned. That can leave one cell's modulus a fifth too high. The moduli are Voigt's averages, an upper bound. Neighbours are counted within 0.4 Å of the sum of their covalent radii but not across four-membered rings, and their means are over the atoms. The mean bond length averages each kind of bond's median. The formation energy is from the elements' crystals and molecules, whose runs had their own cutoff and k-meshes, with no correction. The electrons' responses are plain r²SCAN's. The spectrum is of independent electrons on a finer mesh, with the empty bands raised by HSE06's shift. Tauc's line is fitted where α is 100,000 to 400,000 per cm. The index is at 1550 nm, from that spectrum alone. The index leaves out the defects' absorption, below the Tauc gap or under 0.25 eV in r²SCAN. A nearly gapless cell's index can be a fifth from the others'.", "check_against_measurements": {"summary": "Against measurements on chalcogenide films and glasses, this method's mean error, and its root-mean-square error in a change, were: density 3% low and 4% (32 cases, and 1 with no value); Young's modulus 14% low and 20% (32 cases); index 7% high and 11% (18 cases); dielectric constant κ 4% high and 24% (8 cases, and 2 with no value); Tauc gap 22% low and 29% (27 cases). Over amorphous materials of all sorts, they were 1% high and 2% for 50 bond lengths, and 1% high and 13% for 53 coordination numbers. Between like materials the Tauc gap did no better than predicting no change. There were too few cases to judge dielectric constant κ. No formation energy or thermal conductivity was compared.", "properties": {"density": {"bar": "met", "least_change_taken_as_resolved": "10%"}, "Young's modulus": {"bar": "missed, with an error in a change of 20%, against a bar of 13% and 44% for predicting no change", "least_change_taken_as_resolved": "22%"}, "refractive index": {"bar": "missed, with an error in a change of 11%, against a bar of 3.5% and 22% for predicting no change", "least_change_taken_as_resolved": "13%"}, "mean bond length": {"bar": "missed, with an error in a change of 2.7% among films, against a bar of 2% and 22% for predicting no change", "least_change_taken_as_resolved": "4%"}, "mean coordination number": {"bar": "missed, with an error in a change of 13% (15% among films), against a bar of 10% and 69% for predicting no change", "least_change_taken_as_resolved": "17%"}}, "failed": {"Tauc gap, between like materials": "an error in a change of 29%, against a bar of 9% and 24% for predicting no change"}}, "atoms_in_the_cell": {"Ge": 37, "Te": 63}, "density_g_per_cm3": 5.388, "youngs_modulus_gpa": 23.129, "mean_coordination": 2.84, "mean_bond_length_angstrom": 2.708, "formation_energy_ev_per_atom": 0.058, "static_dielectric_constant": 28.211, "refractive_index": 4.625, "tauc_gap_ev": 0.515, "bulk_modulus_gpa": 17.998, "shear_modulus_gpa": 8.994, "electronic_dielectric_constant": 16.774, "hse06_gap_between_levels_at_gamma_ev": 0.945, "failures": [], "structure_from_the_learned_potential": {"cubic_cell_side_angstrom": 14.702, "positions_angstrom": {"Ge": [[13.16, 0.674, 7.554], [9.918, 4.572, 10.782], [10.313, 0.752, 5.932], [14.343, 14.654, 2.475], [7.38, 6.935, 14.601], [9.244, 13.072, 11.882], [4.652, 3.63, 9.236], [13.353, 3.273, 5.137], [2.053, 10.519, 1.52], [0.8, 8.476, 8.503], [11.148, 0.475, 13.748], [8.015, 14.638, 6.368], [2.882, 0.717, 11.899], [9.229, 3.466, 3.175], [5.93, 9.266, 1.623], [10.651, 11.426, 4.787], [14.361, 7.42, 6.177], [7.807, 10.552, 7.109], [12.625, 13.185, 14.37], [1.706, 6.094, 12.245], [12.545, 5.932, 2.734], [2.878, 11.924, 9.377], [6.095, 12.425, 0.054], [4.477, 4.192, 13.434], [14.389, 10.964, 11.51], [6.71, 3.392, 6.149], [4.708, 8.631, 9.31], [8.802, 8.674, 11.278], [2.371, 13.83, 0.437], [2.577, 3.112, 5.914], [3.387, 8.211, 5.365], [4.664, 3.989, 3.087], [12.503, 7.151, 10.634], [14.648, 14.652, 9.354], [9.464, 7.944, 5.193], [0.329, 9.222, 3.037], [1.327, 5.198, 0.773]], "Te": [[13.013, 8.24, 1.588], [0.242, 0.409, 14.365], [13.195, 13.303, 11.031], [10.671, 11.526, 13.317], [1.915, 10.343, 6.171], [6.94, 7.5, 8.19], [10.308, 5.249, 1.591], [8.806, 4.73, 5.419], [11.492, 13.439, 7.128], [3.523, 1.42, 7.792], [1.51, 3.669, 13.308], [1.807, 12.945, 2.854], [1.066, 12.925, 7.806], [4.363, 13.719, 10.433], [8.238, 11.887, 9.8], [6.975, 7.025, 2.492], [6.95, 3.121, 1.828], [9.612, 8.181, 13.855], [3.757, 5.954, 1.538], [11.45, 2.696, 7.373], [4.201, 6.117, 11.492], [12.437, 2.676, 14.107], [0.449, 4.387, 6.81], [7.623, 6.236, 11.042], [6.619, 10.195, 11.861], [5.748, 14.0, 2.116], [13.816, 10.036, 5.25], [5.971, 1.084, 5.205], [7.598, 0.021, 8.943], [14.64, 0.798, 5.399], [2.061, 9.895, 10.909], [4.188, 10.242, 3.239], [7.436, 4.578, 13.549], [11.005, 6.111, 8.808], [12.334, 12.867, 2.285], [6.723, 8.593, 5.517], [2.784, 2.127, 3.467], [5.247, 8.431, 13.851], [1.481, 2.041, 9.871], [14.311, 3.995, 2.462], [8.994, 0.3, 0.599], [4.645, 4.99, 5.658], [10.421, 9.738, 6.992], [12.099, 6.237, 5.282], [4.562, 10.858, 7.661], [4.208, 1.019, 0.61], [7.933, 10.881, 1.264], [14.299, 10.976, 14.113], [0.523, 7.427, 14.23], [7.229, 14.297, 13.166], [12.788, 3.42, 11.478], [1.298, 6.962, 4.107], [5.1, 2.254, 11.536], [0.152, 6.123, 10.063], [7.272, 3.082, 8.657], [10.71, 1.227, 3.31], [11.38, 5.961, 12.753], [3.657, 11.886, 13.866], [10.409, 0.627, 11.26], [2.978, 6.979, 7.957], [9.999, 9.42, 3.017], [12.519, 9.684, 10.185], [7.935, 12.416, 4.984]]}}, "structure_relaxed_by_dft": {"cubic_cell_side_angstrom": 14.897, "positions_angstrom": {"Ge": [[13.483, 0.607, 7.618], [9.797, 4.859, 10.657], [10.61, 0.91, 6.05], [14.477, 14.647, 2.239], [7.492, 7.004, 14.872], [9.188, 13.413, 11.881], [4.345, 3.507, 9.227], [13.661, 3.298, 5.243], [2.095, 10.623, 1.492], [0.851, 8.533, 8.63], [11.312, 0.38, 13.856], [8.276, 0.196, 6.375], [2.944, 0.631, 12.228], [9.496, 3.486, 3.161], [6.108, 9.456, 1.702], [11.094, 11.675, 4.951], [14.548, 7.513, 6.297], [8.086, 10.984, 7.141], [12.363, 12.996, 14.339], [1.652, 6.116, 12.391], [12.786, 6.08, 2.793], [2.914, 12.1, 9.601], [6.276, 12.582, 0.057], [4.38, 4.131, 13.625], [14.484, 11.039, 11.633], [6.808, 3.563, 6.062], [4.808, 8.633, 9.496], [8.935, 8.907, 11.547], [2.575, 14.015, 0.508], [2.732, 3.007, 6.012], [3.506, 8.203, 5.541], [4.439, 3.741, 2.892], [12.7, 7.114, 10.781], [14.864, 14.785, 9.562], [9.53, 8.203, 5.412], [0.468, 9.318, 3.143], [1.236, 5.374, 0.696]], "Te": [[13.309, 8.382, 1.671], [0.449, 0.243, 14.516], [13.234, 13.31, 10.983], [10.355, 11.622, 13.34], [2.063, 10.38, 6.401], [7.088, 7.703, 8.279], [10.563, 5.378, 1.659], [8.989, 4.792, 5.42], [11.55, 13.757, 7.41], [3.752, 1.335, 7.694], [1.456, 3.721, 13.528], [1.78, 13.03, 2.854], [1.143, 13.093, 7.965], [4.377, 13.971, 10.565], [8.156, 12.292, 9.76], [7.064, 7.164, 2.565], [7.097, 3.444, 1.802], [9.656, 8.246, 14.086], [3.664, 5.944, 1.513], [11.899, 2.76, 7.474], [4.19, 6.17, 11.803], [12.675, 2.475, 14.506], [0.629, 4.276, 6.97], [7.686, 6.541, 11.078], [6.624, 10.304, 12.134], [5.859, 14.073, 2.179], [14.09, 10.116, 5.325], [6.557, 1.333, 4.781], [7.517, 0.266, 8.904], [14.629, 0.605, 5.256], [2.0, 10.057, 11.082], [4.161, 10.249, 3.233], [7.447, 4.538, 14.013], [11.149, 6.424, 8.831], [12.439, 12.837, 2.084], [6.888, 9.102, 5.614], [2.52, 2.003, 3.615], [5.409, 8.589, 14.109], [1.147, 1.897, 10.605], [14.56, 4.166, 2.466], [9.21, 0.212, 0.587], [4.624, 4.954, 5.408], [10.613, 10.059, 7.183], [12.345, 6.249, 5.354], [4.582, 10.944, 7.936], [4.39, 1.002, 0.71], [8.117, 11.111, 1.522], [14.321, 11.214, 14.218], [0.359, 7.525, 14.272], [7.332, 14.631, 13.436], [12.979, 3.486, 11.96], [1.386, 7.044, 4.271], [5.055, 2.282, 11.592], [0.151, 6.067, 10.162], [7.077, 3.318, 8.637], [11.095, 1.319, 3.475], [11.434, 5.799, 12.773], [3.787, 12.099, 14.064], [10.582, 0.701, 11.39], [3.037, 7.018, 8.115], [10.207, 9.676, 3.227], [12.597, 9.674, 10.449], [8.4, 12.81, 5.05]]}}, "run_times": ["melt and quench on a learned NEP in LAMMPS, and an anneal on PET-MAD-S 1.6, 6 runs (100 atoms): 1,169 to 1,877 s each on 4 vCPUs (AMD EPYC).", "r²SCAN+rVV10 relaxation in VASP, 6 runs (100 atoms): 411 to 1,979 s each on 16 vCPUs (AMD EPYC, Intel Xeon).", "r²SCAN response to a field in VASP, 3 runs (100 atoms): 2,071 to 3,984 s each on 16 vCPUs (AMD EPYC, Intel Xeon).", "r²SCAN+rVV10 force constants in VASP, 3 runs (100 atoms): 583 to 818 s each on 16 vCPUs (AMD EPYC).", "r²SCAN+rVV10 elastic constants in VASP, 6 runs (100 atoms): 784 to 2,289 s each on 16 vCPUs (AMD EPYC, Intel Xeon).", "HSE06 levels in VASP, 4 runs (100 atoms): 196 to 401 s each on 16 vCPUs (AMD EPYC, Intel Xeon).", "r²SCAN optical spectrum in VASP, 4 runs (100 atoms): 448 to 882 s each on 16 vCPUs (AMD EPYC, Intel Xeon).", "r²SCAN response to a field in VASP, with no result: 59 s on 16 vCPUs (Intel Xeon)."]}